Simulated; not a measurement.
{"formula": "Ba3Mg2Zn4", "space_group": "C2/m", "property": "plasma frequency and Fermi velocity", "method": {"name": "r²SCAN", "program": "The DFT code and BoltzTraP2 26.3.1", "known_error": "In our tests on 28 metals, its plasma frequencies missed the measured ones by 13% in the median and were mostly too high, most of all in the magnets Fe and FeSn, at 1.7 and 2.6 times the measured."}, "notes": ["BoltzTraP2 interpolated the bands from 573 irreducible k-points. The sums over the Fermi surface are at 300 K, without spin–orbit coupling. The plasma frequency is Drude's, unscreened. All electrons are taken to have one mean free path λ, which isn't calculated. Correlations that make electrons heavier are left out."], "values": {"plasma_frequency_eV": 2.91, "rms_fermi_velocity_1e5_m_per_s": 3.83, "resistivity_times_mean_free_path_1e-16_ohm_m2": 25.0, "lowest_plasma_frequency_eV": 2.08, "highest_plasma_frequency_eV": 3.78, "resistivity_times_mean_free_path_along_best_axis_1e-16_ohm_m2": 15.7, "resistivity_times_mean_free_path_along_worst_axis_1e-16_ohm_m2": 42.3}, "structure": {"cell": {"a": 13.544, "b": 4.68, "c": 9.389, "beta": 112.55}, "sites": [["Ba", "2a", 0, 0, 0], ["Ba", "4i", 0.383, 0, 0.306], ["Mg", "4i", 0.3156, 0, 0.6502], ["Zn", "4i", 0.0973, 0, 0.42], ["Zn", "4i", 0.2654, 0, 0.9378]], "relaxed_in": "r²SCAN", "starting_structure": "a calculated one from the Alexandria database"}, "ground_state": {"method": "r²SCAN", "program": "dft", "energy_above_hull_meV_per_atom": 57, "magnetic_order": "none"}, "notes_on_the_results": {"notes": ["The plasma frequency is 3.78 eV along b, 2.59 at 17° from [10−1] and 2.08 at 5° from [101], with a root mean square of 2.91. On their own k-mesh, these sums have 0.67 states per eV and atom at the Fermi level.", "The resistivity times λ is 15.7 × 10⁻¹⁶ Ω m² along b, 30.6 at 14° from c and 42.3 at 14° from the normal to the bc plane, with a harmonic mean of 25.0.", "The remaining notes are on the crystal's structure and ground state.", "Another structure of this formula, one from Alexandria in space group C2/m too but with its atoms arranged differently, lies 28 meV per atom below the crystal."]}, "run_times": {"this_property": ["r²SCAN single point with band energies, 5 runs (9 atoms, 200 k-points): from 11 s to 33 s (both of those: bands at 320 k-points) on 16 vCPUs, summing to 2.0 min.", "BoltzTraP2, band interpolation and Boltzmann transport, 3 runs (9 atoms): from 4 s (6 bands, 86 irreducible k-points) to 5 s (7 bands, 573 irreducible k-points) on 4 vCPUs (AMD EPYC), summing to 13 s.", "Together these used 33 vCPU-minutes."]}}